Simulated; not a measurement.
{"formula": "Sc3SBr7", "space_group": "P3m1", "property": "orbital make-up of the electronic states", "method": {"name": "r²SCAN+rVV10, with Löwdin's projections of the states", "program": "our DFT code", "known_error": "In our tests on 61 crystals, our DFT code and VASP agreed within 0.05 eV on a centre and 1 point on a share nine times in ten, but another choice of orbitals often changes a share by 10 to 60% of itself, and typically moves a centre by 0.1 eV, or by 0.3 for an early metal's d and 0.7 for a metal's p."}, "notes": ["Our DFT code projects the states on free atoms' orbitals, made orthogonal by Löwdin's method, and our own script averages over energy, so counts and shares are approximate.", "A shell's centre is the mean energy of the middle 80% of its filled states, over all its element's atoms, and its marks are the means around their 10% and 90% points. Its count includes its share of the bonds, so a formally empty shell has one too.", "Energies are from the valence-band top, and states are counted down to −17 eV. A shell may have gaps between its marks, so its centre is a mean and needn't be a level. Weight in a distant band can pull a mark far out, and the centre too.", "The shares of the highest filled and the lowest empty state are means over any states that are degenerate with them. Those within 0.3 eV can differ, since a flatter band nearby can outweigh that state.", "The rest of the states lies in shells that aren't named, such as most elements' outer s, or in no orbital, as between the atoms. Most metals' empty p shells aren't projected on, so their neighbours' counts and shares take in part of that weight.", "The d shell of Sc is wide enough to take in part of the neighbours' states, so its weight in the filled states can be too high.", "These states are calculated without spin–orbit coupling, which would split Br 4p.", "The remaining notes are on the crystal's structure and ground state.", "The gap of a halide in r²SCAN+rVV10 is typically 25 to 35% too narrow, by our tests."], "structure": {"cell": {"a": 7.602, "c": 6.181}, "sites": [["Sc", "3d", 0.1591, 0.8409, 0], ["S", "1a", 0, 0, 0.2143], ["Br", "1b", "1/3", "2/3", 0.7441], ["Br", "3d", 0.4973, 0.5027, 0.2332], ["Br", "3d", 0.8356, 0.1644, 0.7447]], "relaxed_in": "r²SCAN+rVV10", "starting_structure": "a calculated one, made by putting other elements into a structure from the Materials Project or the Crystallography Open Database and relaxing it with the learned potential PET-OMat"}, "values": {"filled_shells": {"Sc 3d": {"electrons_per_atom": 1.6, "centre_eV": null, "lower_mark_eV": null, "upper_mark_eV": -0.8}, "S 3p": {"electrons_per_atom": 4.7, "centre_eV": -1.25, "lower_mark_eV": -2.8, "upper_mark_eV": -0.4}, "Br 4p": {"electrons_per_atom": 5.4, "centre_eV": -1.74, "lower_mark_eV": -3.1, "upper_mark_eV": -0.4}}, "shares_within_0.3_eV_of_the_valence_band_top_percent": {"Br 4p": 88, "S 3p": 9, "Sc 3d": 3, "the rest": 1}, "shares_within_0.3_eV_of_the_conduction_band_bottom_percent": {"Sc 3d": 89, "Br 4p": 5, "S 3p": 1, "the rest": 4}, "shares_of_the_highest_filled_state_percent": {"Br 4p": 78, "S 3p": 18, "Sc 3d": 3, "the rest": 1}, "shares_of_the_lowest_empty_state_percent": {"Sc 3d": 91, "Br 4p": 4, "S 3p": 1, "the rest": 3}}, "ground_state": {"method": "r²SCAN+rVV10", "program": "our DFT code", "energy_above_hull_meV_per_atom": 23, "magnetic_order": "none"}, "notes_on_the_results": {"notes": ["Part of Sc 3d lies far down, among the s bands, which pull its lower mark down to −8.8 eV, and can pull its centre too, which comes out at −2.14 eV, so neither is given as a value."]}, "run_times": {"this_property": ["Our DFT code, r²SCAN+rVV10 single point with density of states (11 atoms, 4×4×4 k-mesh, 9×9×9 k-mesh for the density of states): 37 s on 16 vCPUs (Intel Xeon)."]}}